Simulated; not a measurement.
{"formula": "Fe2Rh", "space_group": "Cmcm", "property": "electric field gradients and quadrupole couplings", "method": {"name": "r²SCAN", "program": "dft", "known_error": "In our tests on 74 crystals, none a known magnet or with a U, 83 quadrupole couplings lay typically 10% from the measured ones, but small ones can be far off, and in four salts with nearly degenerate d orbitals Fe's Mössbauer splittings were mostly 1.6 to 3 times too large."}, "notes": ["The gradients are for atoms at rest. Vzz is the tensor's principal value of largest size. A site's number counts its element's sites in the structure's order.", "The gradients are those of the magnetic state, whose order, uneven filling of the orbitals or slight distortion can give a site a gradient or an asymmetry that the structure's symmetry forbids. Where it makes a site's atoms differ, the largest is given.", "The remaining notes are on the crystal's structure and ground state.", "r²SCAN puts the magnetic metals Cr, Fe and Co too low in energy beside many of their compounds, so one that has been made can seem unstable, most of all where that element is among its competing phases.", "r²SCAN can give a metal moments that are too large, or that the real one lacks, and can choose the wrong order."], "caution": "Some of these results are doubtful; see the notes after them.", "values": {"sites": {"Fe1": {"Vzz_1e21_V_per_m2": -0.7, "asymmetry": 0.83, "Vzz_axis": "along b"}, "Fe2": {"Vzz_1e21_V_per_m2": 0.73, "asymmetry": 0.64, "Vzz_axis": "along b"}, "Rh": {"Vzz_1e21_V_per_m2": 0.46, "asymmetry": 0.34}}}, "structure": {"cell": {"a": 2.935, "b": 12.592, "c": 4.184}, "sites": [["Fe", "4c", 0, 0.0876, 0.25], ["Fe", "4c", 0, 0.7495, 0.25], ["Rh", "4c", 0, 0.417, 0.25]], "relaxed_in": "r²SCAN", "starting_structure": "a calculated one from the Alexandria database"}, "ground_state": {"method": "r²SCAN", "program": "dft", "energy_above_hull_meV_per_atom": 9, "magnetic_order": "ferromagnetic"}, "notes_on_the_results": {"notes": ["By Löwdin's projections, Fe1's d orbitals hold 6.52 electrons, and dxy + dx²−y² − (dxz + dyz)/2 − dz² is −0.08, with z along the axis of Vzz; Fe2's d orbitals hold 6.68 electrons, and dxy + dx²−y² − (dxz + dyz)/2 − dz² is +0.09, with z along the axis of Vzz. These counts move charge from anions to cations, so they compare only between sites with like neighbours, and to about 0.03 electron. A positive imbalance makes Vzz more positive, but uneven p orbitals, which aren't counted, often outweigh it.", "At Rh, a coarser mesh of k-points may change the gradient by up to a quarter, or by 0.04 × 10²¹ V/m² where it is small.", "Where the asymmetry is near 1, Vzz's sign and axis say little.", "The remaining notes are on the crystal's structure and ground state.", "Another structure of this formula, one from OQMD in space group I4/mmm, lies 5 meV per atom below the crystal.", "The ground state leaves out spin–orbit coupling, which is strong on Rh, and can change or remove the moments, and with them the order and any gap."]}, "run_times": {"this_property": ["r²SCAN single point with electric field gradients, 2 runs (6 atoms, spin-polarised): 61 s (2,500 k-points) and 2.2 min (5,390 k-points) on 16 vCPUs (Intel Xeon).", "r²SCAN single point (6 atoms, 1,120 k-points, spin-polarised): 2.7 min on 4 vCPUs (Intel Xeon).", "Together these used 63 vCPU-minutes."]}}